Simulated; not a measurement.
{"material": "Fe(110) on V₂O₅(001) (shcherbinaite structure)", "family": "metal films on oxides and halides", "design": {"metal": "Fe(110)", "substrate": "V2O5(001)"}, "interface": "Fe(110) on V₂O₅(001) (shcherbinaite structure)", "metal_structure": "bcc", "model": "A clean film on a clean face, at 0 K. It is strained to a common cell with at least six of its atoms to a layer, and never to a smaller one or a multiple of that, even where the two lattices match, so it usually meets the face at many different sites. The work of adhesion is the work to part them, or twice the metal's surface energy if that is less. The contact angle follows from it by the Young–Dupré equation.", "method": "r²SCAN+rVV10 with PAW at 450 eV, in the DFT code. The learned potential PET-MAD searched for the face's reconstruction and the film's placing, and DFT relaxed the lowest that it found, with the ceramic's lower half held and the film's outer layers rigid. There is no dipole correction. Each material's crystal and surface energy, and an insulator's band edges, were calculated once beforehand, and aren't among this design's timed runs.", "check_against_measurements": {"summary": "The work of adhesion was compared with published wetting, mostly read at second hand (Harding 1970, Ogino 1973, Li 1992, Gladkikh 2015, and others). Nearly all is of liquid drops, whose works were divided by 0.78, the median ratio of the liquids' measured tensions to the calculated surface energies. On 46 pairs, changes were 0.73 J/m² off, against 0.84 for predicting none, but changes of substrate alone were no better than predicting none, and Fe, Co and Ni on silica came out about 1 J/m² too low. So the least change is supported only for a change of metal. A single contact angle, fitted to all pairs, does better, at 0.60. Pairs that reacted in the laboratory were left out, though some are allowed here, such as Ti on MgO. The angle was not scored, and the height and the barrier are unchecked. Three pairs that were found later, on Y₂O₃ and BaTiO₃, were missed by 0.4 to 0.6 J/m², and leave those figures nearly as they are. Only 16 of the listed crystals were compared, so the rest are unchecked, as are films of Sb, Bi and compounds.", "properties": {"work of adhesion": {"bar": "missed, with an error in a change of 0.73 J/m² where at most 0.45 was allowed, and 73% of signs right where 80% were needed", "least_change_taken_as_resolved": "0.8 J/m²"}}, "failed": {"a work of adhesion's change between two substrates": "an error in a change of 0.68 J/m², against a bar of 0.45 and 0.60 for predicting no change"}}, "known_limit": "The work to part is the strained film's, while the metal's surface energy is the unstrained one. The contact angle, the cap on the work of adhesion and any interface energy therefore mix the two, and may be biased where the strain changes the film's area by over 5%, as it does in this cell. The size of that bias wasn't calculated.", "warnings": ["A barrier below about 1 eV may be no barrier at all, since r²SCAN's Fermi level stops near its own conduction edge, which lies up to 0.8 eV below HSE06's.", "PET-MAD has no spin and distorts iron films, so this placing is little better than random. A defect left in the film can lower the work by about 0.25 J/m².", "The pair was screened for reactions by a potential with no spin, which can miss this metal's.", "There is no Hubbard U, and no spin unless the metal is a magnet, so electrons that pass to the oxide's cations are poorly described."], "work_of_adhesion_J_per_m2": 2.03, "work_to_part_J_per_m2": 2.03, "work_to_part_before_sides_relax_J_per_m2": 4.19, "work_to_part_by_PET_MAD_J_per_m2": 1.37, "given_back_as_sides_relax_J_per_m2": {"film": 0.05, "ceramic": 2.11}, "contact_angle_degrees": 107, "metal_surface_energy_J_per_m2": 2.84, "ceramic_surface_energy_mean_of_both_faces_J_per_m2": 0.26, "first_layer_above_highest_ceramic_atom_angstrom": 1.25, "first_layer_to_nearest_ceramic_atom": {"Fe–O": {"least_angstrom": 1.88, "mean_angstrom": 2.37, "film_atoms": 15, "film_atoms_near_the_least": 9, "near_means_within_angstrom": 0.35}, "Fe–V": {"least_angstrom": 3.38, "mean_angstrom": 3.59, "film_atoms": 15, "film_atoms_near_the_least": 12, "near_means_within_angstrom": 0.35}}, "in_the_top_angstrom_of_a_cell_of_the_bare_face": "2 O", "area_angstrom2": 81.7, "film_principal_strains": [-0.0021, -0.0525], "angle_as_laid_between_film_shortest_in_plane_bond_and_face_shortest_repeat_degrees": 39.2, "k_mesh": [4, 2, 1], "electron_barrier_with_HSE06_edges_eV": 0.45, "ceramic_HSE06_gap_on_its_mesh_eV": 3.27, "barrier_range_over_the_middle_atoms_eV": 1.25, "barrier_definition": "The bulk's HSE06 conduction edge, lined up on the electrostatic potential at the slab's middle atoms, less the slab's r²SCAN+rVV10 Fermi level. The range is the span of those atoms' line-ups. That span is between single sites of a thin, relaxed slab, and isn't the mean's error. In 173 test designs the innermost atoms alone moved the mean by at most about 0.25 eV.", "bulk_HSE06_and_r2SCAN_edges_seconds_on_16_CPUs": 74, "crystals": ["V₂O₅ is indexed in Pmmn, with a = 3.537 Å, b = 11.553 Å, c = 4.222 Å, as DFT relaxed it. It started from the Crystallography Open Database's entry 2020756, which PET-MAD relaxed first."], "structure_relaxed_by_PET_MAD": {"cell_angstrom": [[-7.074, 0.0, 0.0], [-3.537, -11.553, 0.0], [0.0, 0.0, 26.214]], "elements": ["O", "O", "O", "O", "V", "V", "V", "V", "O", "O", "O", "O", "O", "O", "O", "O", "O", "O", "O", "O", "V", "V", "V", "V", "O", "O", "O", "O", "O", "O", "O", "O", "V", "V", "V", "V", "O", "O", "O", "O", "O", "O", "O", "O", "O", "O", "O", "O", "V", "V", "V", "V", "O", "O", "O", "O", "Fe", "Fe", "Fe", "Fe", "Fe", "Fe", "Fe", "Fe", "Fe", "Fe", "Fe", "Fe", "Fe", "Fe", "Fe", "Fe", "Fe", "Fe", "Fe", "Fe", "Fe", "Fe", "Fe", "Fe", "Fe", "Fe", "Fe", "Fe", "Fe", "Fe", "Fe", "Fe", "Fe", "Fe", "Fe", "Fe", "Fe", "Fe", "Fe", "Fe", "Fe", "Fe", "Fe", "Fe", "Fe", "Fe", "Fe", "Fe", "Fe", "Fe", "Fe", "Fe", "Fe", "Fe", "Fe", "Fe", "Fe", "Fe", "Fe", "Fe"], "positions_angstrom": [[-5.305, -4.045, 5.5], [-1.768, -4.045, 5.5], [-5.305, -7.507, 5.501], [-8.842, -7.507, 5.501], [-5.305, -4.052, 7.059], [-1.768, -4.052, 7.059], [-5.305, -7.499, 7.06], [-8.842, -7.499, 7.06], [-5.305, -5.776, 7.499], [-1.768, -5.776, 7.499], [-7.074, -7.916, 7.532], [-3.537, -7.916, 7.532], [-7.074, -3.635, 7.531], [-3.537, -3.635, 7.531], [-5.305, -9.503, 7.565], [-8.842, -9.503, 7.565], [-5.305, -2.049, 7.565], [-1.768, -2.049, 7.565], [-7.074, -11.553, 7.566], [-10.611, -11.553, 7.566], [-7.074, -1.709, 8.079], [-3.537, -1.709, 8.079], [-7.074, -9.843, 8.079], [-3.537, -9.843, 8.079], [-7.074, -1.695, 9.652], [-3.537, -1.695, 9.652], [-7.074, -9.858, 9.652], [-3.537, -9.858, 9.652], [-5.306, -4.081, 9.777], [-1.769, -4.081, 9.777], [-5.306, -7.472, 9.777], [-8.843, -7.472, 9.777], [-5.327, -4.096, 11.349], [-1.783, -4.1, 11.343], [-5.296, -7.456, 11.351], [-8.834, -7.449, 11.344], [-5.312, -5.775, 11.937], [-1.76, -5.775, 11.938], [-7.063, -7.785, 11.842], [-3.514, -7.795, 11.902], [-7.096, -3.75, 11.877], [-3.553, -3.778, 11.865], [-5.275, -9.436, 11.764], [-8.821, -9.436, 11.611], [-5.329, -2.114, 11.766], [-1.801, -2.116, 11.611], [-3.537, -0.01, 11.741], [0.003, 0.014, 11.614], [-7.113, -1.702, 11.718], [-3.555, -1.734, 11.811], [-7.052, -9.835, 11.733], [-3.492, -9.833, 11.797], [-7.353, -1.473, 13.607], [-3.418, -1.75, 13.74], [-7.177, -9.814, 13.64], [-3.23, -10.05, 13.712], [-9.625, -7.672, 15.086], [-11.411, -9.265, 15.018], [-13.456, -10.81, 15.05], [-8.332, -4.013, 15.09], [-10.241, -5.443, 15.027], [-12.116, -6.943, 15.006], [-13.776, -8.515, 14.914], [-8.672, -10.004, 14.818], [-10.573, -11.581, 14.828], [-8.866, -1.583, 14.816], [-10.828, -3.154, 14.922], [-12.707, -4.646, 14.995], [-7.6, -6.224, 15.063], [-11.636, -0.911, 15.07], [-6.598, -2.384, 15.03], [-8.274, -8.692, 16.773], [-10.178, -10.187, 16.832], [-12.017, -11.765, 16.747], [-7.094, -4.817, 16.836], [-9.088, -6.342, 16.844], [-11.065, -7.887, 16.839], [-12.919, -9.458, 16.838], [-14.88, -10.99, 16.829], [-6.127, -0.958, 16.827], [-7.994, -2.515, 16.839], [-9.853, -4.046, 16.832], [-11.695, -5.58, 16.83], [-13.51, -7.145, 16.837], [-10.363, -1.724, 16.82], [-12.279, -3.244, 16.794], [-9.476, -7.661, 18.696], [-11.362, -9.201, 18.696], [-13.249, -10.742, 18.696], [-8.297, -3.81, 18.696], [-10.183, -5.35, 18.696], [-12.07, -6.891, 18.696], [-13.956, -8.431, 18.696], [-8.768, -9.972, 18.696], [-10.655, -11.512, 18.696], [-9.004, -1.499, 18.696], [-10.891, -3.04, 18.696], [-12.777, -4.58, 18.696], [-7.589, -6.12, 18.696], [-11.598, -0.729, 18.696], [-6.41, -2.269, 18.696], [-8.179, -8.046, 20.714], [-10.065, -9.586, 20.714], [-11.952, -11.127, 20.714], [-7.0, -4.195, 20.714], [-8.886, -5.735, 20.714], [-10.773, -7.276, 20.714], [-12.659, -8.816, 20.714], [-14.546, -10.357, 20.714], [-5.821, -0.344, 20.714], [-7.707, -1.884, 20.714], [-9.594, -3.425, 20.714], [-11.48, -4.965, 20.714], [-13.367, -6.506, 20.714], [-10.301, -1.114, 20.714], [-12.188, -2.655, 20.714]]}, "structure_relaxed_by_DFT": {"cell_angstrom": [[-7.074, 0.0, 0.0], [-3.537, -11.553, 0.0], [0.0, 0.0, 26.214]], "elements": ["O", "O", "O", "O", "V", "V", "V", "V", "O", "O", "O", "O", "O", "O", "O", "O", "O", "O", "O", "O", "V", "V", "V", "V", "O", "O", "O", "O", "O", "O", "O", "O", "V", "V", "V", "V", "O", "O", "O", "O", "O", "O", "O", "O", "O", "O", "O", "O", "V", "V", "V", "V", "O", "O", "O", "O", "Fe", "Fe", "Fe", "Fe", "Fe", "Fe", "Fe", "Fe", "Fe", "Fe", "Fe", "Fe", "Fe", "Fe", "Fe", "Fe", "Fe", "Fe", "Fe", "Fe", "Fe", "Fe", "Fe", "Fe", "Fe", "Fe", "Fe", "Fe", "Fe", "Fe", "Fe", "Fe", "Fe", "Fe", "Fe", "Fe", "Fe", "Fe", "Fe", "Fe", "Fe", "Fe", "Fe", "Fe", "Fe", "Fe", "Fe", "Fe", "Fe", "Fe", "Fe", "Fe", "Fe", "Fe", "Fe", "Fe", "Fe", "Fe", "Fe", "Fe"], "positions_angstrom": [[-5.305, -4.045, 5.5], [-1.768, -4.045, 5.5], [-5.305, -7.507, 5.501], [-8.842, -7.507, 5.501], [-5.305, -4.052, 7.059], [-1.768, -4.052, 7.059], [-5.305, -7.499, 7.06], [-8.842, -7.499, 7.06], [-5.305, -5.776, 7.499], [-1.768, -5.776, 7.499], [-7.074, -7.916, 7.532], [-3.537, -7.916, 7.532], [-7.074, -3.635, 7.531], [-3.537, -3.635, 7.531], [-5.305, -9.503, 7.565], [-8.842, -9.503, 7.565], [-5.305, -2.049, 7.565], [-1.768, -2.049, 7.565], [-7.074, -11.553, 7.566], [-10.611, -11.553, 7.566], [-7.074, -1.709, 8.079], [-3.537, -1.709, 8.079], [-7.074, -9.843, 8.079], [-3.537, -9.843, 8.079], [-7.074, -1.695, 9.652], [-3.537, -1.695, 9.652], [-7.074, -9.858, 9.652], [-3.537, -9.858, 9.652], [-5.306, -4.081, 9.777], [-1.769, -4.081, 9.777], [-5.306, -7.472, 9.777], [-8.843, -7.472, 9.777], [-5.326, -4.104, 11.356], [-1.786, -4.112, 11.35], [-5.292, -7.457, 11.356], [-8.83, -7.451, 11.35], [-5.316, -5.781, 11.984], [-1.766, -5.782, 12.004], [-7.07, -7.771, 11.919], [-3.506, -7.77, 11.904], [-7.111, -3.788, 11.902], [-3.549, -3.804, 11.921], [-5.277, -9.398, 11.788], [-8.818, -9.405, 11.578], [-5.34, -2.162, 11.78], [-1.803, -2.162, 11.583], [-3.536, -0.009, 11.655], [-0.009, -0.003, 11.632], [-7.125, -1.72, 11.74], [-3.561, -1.728, 11.732], [-7.058, -9.844, 11.732], [-3.493, -9.84, 11.751], [-7.398, -1.579, 13.638], [-3.438, -1.69, 13.661], [-7.193, -9.924, 13.656], [-3.215, -9.98, 13.647], [-9.509, -7.769, 14.996], [-11.413, -9.268, 14.968], [-13.225, -10.844, 14.976], [-8.262, -3.942, 15.029], [-10.145, -5.483, 14.819], [-12.048, -6.969, 14.936], [-13.944, -8.446, 14.85], [-8.753, -10.072, 14.881], [-10.642, -11.604, 14.892], [-8.968, -1.629, 14.876], [-10.879, -3.237, 14.813], [-12.779, -4.726, 14.907], [-7.615, -6.218, 14.811], [-11.609, -0.862, 14.988], [-6.356, -2.433, 14.951], [-8.175, -8.164, 16.99], [-10.057, -9.716, 16.997], [-11.946, -11.246, 17.007], [-6.983, -4.322, 17.005], [-8.881, -5.858, 16.971], [-10.775, -7.398, 17.006], [-12.668, -8.925, 17.004], [-14.547, -10.478, 16.999], [-5.815, -0.474, 17.008], [-7.701, -2.006, 16.997], [-9.593, -3.553, 16.99], [-11.466, -5.091, 16.963], [-13.373, -6.628, 16.967], [-10.285, -1.242, 16.995], [-12.168, -2.793, 16.992], [-9.473, -7.796, 19.059], [-11.36, -9.337, 19.059], [-13.246, -10.877, 19.059], [-8.294, -3.946, 19.059], [-10.181, -5.486, 19.059], [-12.067, -7.026, 19.059], [-13.954, -8.567, 19.059], [-8.766, -10.107, 19.059], [-10.652, -11.648, 19.059], [-9.002, -1.635, 19.059], [-10.888, -3.175, 19.059], [-12.774, -4.716, 19.059], [-7.587, -6.256, 19.059], [-11.596, -0.865, 19.059], [-6.408, -2.405, 19.059], [-8.176, -8.182, 21.077], [-10.063, -9.722, 21.077], [-11.949, -11.262, 21.077], [-6.997, -4.331, 21.077], [-8.884, -5.871, 21.077], [-10.77, -7.411, 21.077], [-12.657, -8.952, 21.077], [-14.543, -10.492, 21.077], [-5.818, -0.48, 21.077], [-7.705, -2.02, 21.077], [-9.591, -3.56, 21.077], [-11.478, -5.101, 21.077], [-13.364, -6.641, 21.077], [-10.299, -1.25, 21.077], [-12.185, -2.79, 21.077]]}, "notes_on_the_results": {"warnings": ["The ceramic itself would cleave for less than the work of adhesion, at 0.52 J/m²."]}, "run_times": ["search of a film's placings with PET-MAD (116 atoms): 180 s on 16 vCPUs (AMD EPYC).", "r²SCAN+rVV10 relaxation of a slab (116 atoms): 1,779 s on 60 vCPUs (Intel Xeon).", "r²SCAN+rVV10 relaxation of a slab, 4 runs (56 to 60 atoms): 36 to 568 s each on 16 vCPUs (AMD EPYC, Intel Xeon).", "r²SCAN+rVV10 levels of a slab (116 atoms): 176 s on 60 vCPUs (Intel Xeon)."]}